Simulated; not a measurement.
{"formula": "Ca3PuO6", "space_group": "R-3", "property": "relaxed structure and formation energy", "method": {"name": "r²SCAN", "program": "dft", "known_error": "On compounds of Pa to Cm in our tests, with or without rVV10, it missed over 50 measured formation enthalpies by 0.07 to 0.08 eV per atom and 147 volumes by 2.2% on average."}, "notes": ["A learned potential took the relaxation's first steps, and DFT finished it. No distortion of lower symmetry was looked for, except any that an order of spins or orbitals brings, so the crystal may be unstable against one.", "The values with spin–orbit coupling rest on a further run, with no atom moved and the spins started along c. All the others leave it out. With Pa to Cm we haven't tested the coupling's effect on the formation energy against measurement, and it can differ much between functionals and between programs.", "The hull is built from a list of measured and predicted phases of these elements, in the same method. Most of those were relaxed by a learned potential and then loosely by DFT, which in a few left the potential's cell as it was.", "In our tests the cohesive energies of Th to Cm missed by up to 1 eV per atom.", "The density takes Pu's mass number as 244.", "A label such as Pu1 counts that element's sites, in the structure's order.", "The formation energy is relative to fcc Ca, distorted δ-Pu (not its usual form, antiferromagnetic in r²SCAN, unlike the real metal) and O₂ molecules.", "A partly filled 5f shell has several states in r²SCAN, and a calculation can end in one that is up to 0.1 eV per atom above the lowest, with another gap and another ranking of the magnetic orders.", "The moments on plutonium are the spins alone, without the orbital moment, which opposes the spin and is usually as large or larger. The real moments on plutonium, and their order, may be quite different, or they may vanish.", "Plutonium has no stable isotope, so this crystal is radioactive.", "r²SCAN can choose the wrong magnetic order, or give one to a crystal that really has none."], "caution": "Some of these results are doubtful; see the notes after them.", "values": {"formation_energy_eV_per_atom": -3.147, "energy_above_hull_meV_per_atom": 0, "cohesive_energy_eV_per_atom": 5.8, "band_gap_eV": 0.95, "gap_is_direct": false, "least_direct_gap_eV": 0.98, "density_g_per_cm3": 5.09, "volume_Å3_per_atom": 15.01, "magnetic_order": "ferromagnetic", "kind_of_order_is_decided_in_this_method": false, "net_moment_μB_per_formula_unit": 2.0, "formation_energy_with_spin_orbit_eV_per_atom": -3.2, "band_gap_with_spin_orbit_eV": 0.87, "dimensions_of_bonding": 3, "is_polar": false, "nearest_neighbours_Å": {"Pu–O": 2.06, "Ca–O": 2.3}, "neighbours": {"Ca": "6 O at 2.30 to 2.47 Å", "Pu1": "6 O at 2.06 Å [PuO₆ octahedron, angles 85 to 95°]", "Pu2": "6 O at 2.07 Å [PuO₆ octahedron, angles 84 to 96°]", "O1": "1 Pu at 2.06 Å and 3 Ca (1 at 2.31 and 2 at 2.38 Å)", "O2": "1 Pu at 2.07 Å and 3 Ca (1 at 2.30, 1 at 2.37 and 1 at 2.47 Å)"}, "shortest_distances_of_other_pairs_Å": {"Ca–Pu": 3.38, "Ca–Ca": 3.51}, "lowest_mixture_of_other_formulas": [{"formula": "Ca2PuO5", "space_group": "P2_1/c", "share_of_atoms": 0.8, "formation_energy_eV_per_atom": -3.094, "structure_is_by_analogy": true}, {"formula": "CaO", "space_group": "Fm-3m", "share_of_atoms": 0.2, "formation_energy_eV_per_atom": -3.219, "structure_is_from": "the Materials Project"}], "energy_above_that_mixture_meV_per_atom": -28}, "structure": {"cell": {"a": 9.575, "c": 11.341}, "sites": [["Ca", "18f", 0.0391, 0.2675, 0.2099], ["Pu", "3a", 0, 0, 0], ["Pu", "3b", 0, 0, 0.5], ["O", "18f", 0.0264, 0.1803, 0.8869], ["O", "18f", 0.029, 0.198, 0.4055]], "relaxed_in": "r²SCAN", "before_relaxation": {"source": "a calculated one from the Alexandria database", "space_group": "R-3", "cell": {"a": 9.657, "c": 11.424}, "sites": [["Ca", "18f", 0.0393, 0.2675, 0.2097], ["Pu", "3a", 0, 0, 0], ["Pu", "3b", 0, 0, 0.5], ["O", "18f", 0.0266, 0.1808, 0.8879], ["O", "18f", 0.0302, 0.1978, 0.4051]]}}, "notes_on_the_results": {"notes": ["The lowest orders that were compared lie within 1 meV per magnetic atom of each other, so in this method the crystal would order only below about 10 K, if at all, unless other pairs of spins couple more strongly.", "Through its 6 O, Ca shares edges with 4 Ca and 2 Pu, and corners with 4 Ca (Ca–O–Ca 117 to 121°) and 2 Pu. Through its 6 O, each Pu shares edges with 6 Ca, and corners with 6 Ca.", "Learned potentials relaxed some other structures of this formula and put them higher, and DFT didn't calculate them. The nearest is in space group Fm-3m, and is estimated to lie about 125 meV per atom higher.", "The relaxed crystal is itself among the listed phases, one built by analogy with a form of Ca₃UO₆.", "The magnetic order is undecided, since the lowest states are too close to rank with confidence.", "The gap depends on the order: in r²SCAN and on the same k-points, another state, with opposed spins and no net moment, has a gap that is 0.08 eV wider.", "A distortion to a lower symmetry shifts atoms by up to 0.01 Å, which is averaged out in the structure that is given.", "The band gap is indirect, from the zone-boundary point k = (0.5, 0, 0.5) to the zone-boundary point k = (0.5, 0.5, 0). Both edges of the gap belong to the majority spin. The least direct gap within one spin lies at the zone-boundary point k = (0.5, 0, 0.5). r²SCAN puts the filled 5f levels of plutonium too high and the empty ones too low, so the real gap may be much wider than r²SCAN's, as it was by 1.5 to 2 eV in our tests of three dioxides. Here k is in the reciprocal axes of the conventional cell."]}, "run_times": {"relaxation_and_ground_state": ["The learned potential PET-OMat, first guess at the structure, which DFT may not use (20 atoms): 13 s on 4 vCPUs (AMD EPYC).", "r²SCAN single point, 4 runs (20 atoms): from 18 s (54 k-points, light settings) to 49 s (54 k-points, spin-polarised, light settings) on 4 vCPUs (Intel Xeon), summing to 2.6 min.", "r²SCAN single point, 32 runs (spin-polarised): from 12 s (20 atoms, 80 k-points, light settings) to 9.5 min (80 atoms, 32 k-points, light settings) on 16 vCPUs, summing to 51 min.", "r²SCAN single point, 2 runs (spin-polarised, light settings): 3.2 min (40 atoms, 64 k-points) and 46 min (80 atoms, 32 k-points) on 32 vCPUs (Intel Xeon).", "r²SCAN relaxation, 4 runs (spin-polarised): from 83 s (20 atoms, 128 k-points, 5 steps) to 11 min (80 atoms, 8 k-points, 6 steps) on 16 vCPUs, summing to 20 min.", "r²SCAN single point with band energies, 3 runs (20 atoms, spin-polarised): from 41 s (128 k-points, bands at 21 k-points) to 63 s (128 k-points, bands at 196 k-points) on 16 vCPUs, summing to 2.5 min.", "r²SCAN+SOC single point with band energies (20 atoms, 48 k-points, bands at 16 k-points): 6.4 min on 16 vCPUs (Intel Xeon).", "Together these used 47 vCPU-hours."]}}